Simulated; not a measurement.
{"formula": "BaP2", "space_group": "P2_1/c", "property": "Seebeck coefficient against doping and temperature", "of": {"carriers": "holes"}, "method": {"name": "Boltzmann equation at a constant relaxation time, on r²SCAN's bands with spin–orbit coupling and without rVV10", "program": "The DFT code and BoltzTraP2 26.3.1", "known_error": "In our tests on 18 doped crystals with gaps under 1 eV in r²SCAN, it missed 76 measured coefficients by 24 μV/K in the median, and nine in ten by under 100. Our checks add no k-points between the lines that a note describes, so a value can occasionally be off by several times what they show, above all where many bands cross near an edge, as in a supercell."}, "notes": ["Each mass is that of one parabolic band with as many holes and the same conductivity or Seebeck coefficient. Those are of the holes alone, and count the undoped crystal's own among them.", "The values without an axis are for grains of all orientations side by side. In so low a symmetry the axes are the conductivity's principal ones, which are found anew at each doping and temperature.", "While one sign of carrier conducts, the coefficient depends on how the relaxation time changes with energy, and not on its length. The second set of values has scattering in proportion to the density of states, which in doped crystals missed measurements by more, nearly always falling short, and sometimes had the wrong sign.", "Doping only moves the Fermi level in the static crystal's bands, which is crude at 10²¹ per cm³. Phonon drag and polarons are left out, and whether the crystal can be so doped or so heated isn't calculated."], "caution": "Some of these results are doubtful; see the notes after them.", "structure": {"cell": {"a": 6.372, "b": 12.17, "c": 7.711, "beta": 126.73}, "sites": [["Ba", "2a", 0, 0, 0], ["Ba", "4e", 0.2731, 0.1611, 0.6666], ["P", "4e", 0.1764, 0.7054, 0.3473], ["P", "4e", 0.32, 0.6263, 0.9686], ["P", "4e", 0.4319, 0.6075, 0.3045]], "relaxed_in": "r²SCAN+rVV10", "starting_structure": "a calculated one from the Materials Project"}, "values": {"net_doping_per_cm3": [1e+18, 1e+19, 1e+20, 1e+21], "seebeck_coefficient_microvolt_per_K": {"300 K": [542, 350, 189, 81], "600 K": [677, 490, 300, 139], "900 K": [8, 502, 357, 175]}, "seebeck_coefficient_with_scattering_by_density_of_states_microvolt_per_K": {"300 K": [427, 234, 76, 35], "600 K": [521, 368, 185, 77], "900 K": [-380, 230, 260, 116]}, "seebeck_coefficient_by_axis_microvolt_per_K": {"best conducting": {"300 K": [531, 340, 196, 87], "600 K": [694, 507, 316, 147], "900 K": [5, 516, 370, 184]}, "second": {"300 K": [532, 339, 187, 81], "600 K": [666, 478, 287, 134], "900 K": [null, 500, 347, 168]}, "third": {"300 K": [571, 375, 180, 70], "600 K": [662, 476, 286, 128], "900 K": [116, 477, 345, 165]}}, "conductivity_over_relaxation_time_1e18_per_ohm_m_s": {"300 K": [0.028, 0.28, 2.5, 18], "600 K": [0.021, 0.21, 2.0, 17], "900 K": [0.074, 0.19, 1.8, 16]}, "conductivity_over_relaxation_time_by_axis_1e18_per_ohm_m_s": {"best conducting": {"300 K": [0.036, 0.35, 3.1, 27], "600 K": [0.028, 0.28, 2.8, 25], "900 K": [0.11, 0.27, 2.5, 24]}, "second": {"300 K": [0.025, 0.25, 2.3, 14], "600 K": [0.018, 0.18, 1.7, 13], "900 K": [0.064, 0.15, 1.4, 12]}, "third": {"300 K": [0.024, 0.24, 2.2, 14], "600 K": [0.017, 0.17, 1.6, 13], "900 K": [0.052, 0.15, 1.3, 12]}}, "undoped_seebeck_coefficient_microvolt_per_K": {"600 K": -251, "900 K": -182}, "undoped_seebeck_coefficient_with_scattering_by_density_of_states_microvolt_per_K": {"600 K": -591, "900 K": -417}, "undoped_seebeck_coefficient_by_axis_microvolt_per_K": {"best conducting": {"600 K": -315, "900 K": -186}, "second": {"600 K": -303, "900 K": -250}, "third": {"600 K": -41, "900 K": -79}}, "undoped_conductivity_over_relaxation_time_1e18_per_ohm_m_s": {"600 K": 0.0036, "900 K": 0.08}, "undoped_conductivity_over_relaxation_time_by_axis_1e18_per_ohm_m_s": {"best conducting": {"600 K": 0.0052, "900 K": 0.12}, "second": {"600 K": 0.0032, "900 K": 0.072}, "third": {"600 K": 0.0024, "900 K": 0.053}}, "undoped_carriers_of_each_sign_per_cm3": {"600 K": 5.2e+16, "900 K": 1.3e+18}, "fermi_level_below_the_valence_band_top_eV": {"300 K": [-0.09, -0.02, 0.05, 0.16], "600 K": [-0.26, -0.14, -0.02, 0.14], "900 K": [-0.41, -0.28, -0.1, 0.11]}, "conductivity_mass_in_electron_masses": {"300 K": [1.0, 1.0, 1.1, 1.5], "600 K": [1.3, 1.3, 1.4, 1.6], "900 K": [1.6, 1.6, 1.6, 1.8]}, "seebeck_mass_in_electron_masses": {"300 K": [1.5, 1.5, 1.9, 2.8], "600 K": [2.3, 2.3, 2.4, 2.7], "900 K": [null, 2.5, 2.5, 2.6]}, "highest_power_factor_over_relaxation_time_1e10_W_per_m_K2_s": {"300 K": 12, "600 K": 33, "900 K": 49}, "doping_at_that_power_factor_per_cm3": {"300 K": 6e+20, "600 K": 1e+21, "900 K": 1e+21}, "seebeck_coefficient_at_that_power_factor_microvolt_per_K": {"300 K": 99, "600 K": 141, "900 K": 175}, "with_a_coefficient_of_at_least_100_microvolt_per_K": {"highest_power_factor_over_relaxation_time_1e10_W_per_m_K2_s": {"300 K": 12}, "doping_at_that_power_factor_per_cm3": {"300 K": 6e+20}, "seebeck_coefficient_at_that_power_factor_microvolt_per_K": {"300 K": 100}}, "gap_of_these_bands_eV": 0.75}, "ground_state": {"method": "r²SCAN+rVV10", "program": "dft", "energy_above_hull_meV_per_atom": 0, "magnetic_order": "none"}, "notes_on_the_results": {"notes": ["The undoped crystal's own electrons and holes change the coefficient by 10 μV/K or more up to 10¹⁸ per cm³ at 600 K and up to 10¹⁹ at 900 K, and the second set's often at heavier doping and lower temperature too. Those values hang on the gap, and on giving electrons and holes the same relaxation time. r²SCAN usually makes a gap too narrow. HSE06 gives these bands a gap of 1.12 eV.", "The bands have a gap of 0.75 eV, against a gap of 0.75 eV without spin–orbit coupling.", "The sums count the calculated bands' states within 1.2 eV of the band edges, with BoltzTraP2's limit on the Fermi function's argument (fd._FD_XMAX) set to 60. For the second set, our script finds the mean squared velocity at each energy in bins of 0.005 meV, on up to eight randomly shifted k-meshes.", "BoltzTraP2 interpolated the bands from 918 k-points that symmetry leaves distinct, and misses further points near the edges by about 1 meV. The crystal's lattice planes lie up to 12.2 Å apart, so each k-point near a band edge was put on a line of 16 across the zone, at right angles to those planes. As a check, the sums were repeated with lines of half as many, and with a Fourier series that is smoother from one line to the next, each time with other random shifts. That changes the given tables of Seebeck coefficients and conductivities by 2% or less, with a coefficient's size taken as at least 86 μV/K and at most 500. Any that it changes by over 5%, or doesn't give, is null, as is an axis's coefficient wherever its conductivity is. So is any mass or power factor that rests on one, or itself changes by over 10%, or whose best doping isn't settled. A Seebeck mass is also null where the coefficient is under 10 μV/K in size.", "The undoped values hang on the gap, and the coefficient above all on the assumption that electrons and holes have the same relaxation time. At 600 K they hold only for a perfect crystal, since a real one's defects can outnumber so few carriers. At 300 K so few carriers cross the gap that they aren't given.", "The highest power factor is sought among the dopings of 10¹⁷ to 10²¹ per cm³ that give the coefficient the carriers' own sign, and leave the Fermi level within 0.5 eV of the gap. At 900 K it is still rising at one of those limits. At 300 K its coefficient is under 100 μV/K in size, so the carriers' own conduction of heat would leave a poor thermoelectric.", "The remaining notes are on the crystal's structure and ground state.", "At its size, the gap in r²SCAN+rVV10 is typically 20 to 40% too narrow, by our tests, and can be under half the real one."]}, "run_times": {"this_property": ["r²SCAN single point (18 atoms, 18 k-points): 11 s on 4 vCPUs (AMD EPYC).", "r²SCAN single point (18 atoms, 84 k-points): 12 s on 16 vCPUs (AMD EPYC).", "r²SCAN single point with band energies (18 atoms, 48 k-points, bands at 122 k-points): 20 s on 16 vCPUs (AMD EPYC).", "r²SCAN single point with band energies (18 atoms, 48 k-points, bands at 5 k-points): 21 s on 4 vCPUs (AMD EPYC).", "r²SCAN+SOC single point with band energies, 6 runs (18 atoms, 40 k-points): from 33 s (bands at 33 k-points) to 3.2 min (bands at 240 k-points) on 16 vCPUs, summing to 12 min.", "BoltzTraP2, band interpolation and Boltzmann transport, 3 runs (18 atoms, 12 bands): from 6 s (490 irreducible k-points) to 14 s (918 irreducible k-points) on 4 vCPUs (AMD EPYC), summing to 32 s.", "Together these used 3.4 vCPU-hours."]}}